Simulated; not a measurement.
{"formula": "NaMgIrH4", "space_group": "P2_1/m", "property": "relaxed structure and formation energy", "method": {"name": "r²SCAN", "program": "dft", "known_error": "On compounds other than oxides and halides in our tests, it missed measured formation enthalpies by 0.06 eV per atom and volumes by 1.6% on average. Its competing phases and elements may have used any of our builds. Put on one zero, their energies agreed within 0.13 meV per atom in nine of ten, but about one magnetic run in fifty ended in another state."}, "notes": ["A learned potential took the relaxation's first steps, and DFT finished it. No distortion of lower symmetry was looked for, except any that an order of spins or orbitals brings, so the crystal may be unstable against one.", "The values with spin–orbit coupling rest on a further run, with no atom moved. All the others leave it out.", "The hull is built from a list of measured and predicted phases of these elements, in the same method. Most of those were relaxed by a learned potential and then loosely by DFT, which in a few left the potential's cell as it was.", "In our tests the cohesive energies of 22 transition metals missed by 0.4 eV per atom on average, and a compound carries its elements' errors in proportion.", "The formation energy leaves out zero-point energy, which matters with so much hydrogen.", "A label such as H1 counts that element's sites, in the structure's order.", "The formation energy is relative to bcc Na, hcp Mg, fcc Ir and H₂ molecules.", "Our list of phases has no other structure of this formula, so none was compared.", "The gap in r²SCAN is typically 20 to 30% too narrow, by our tests."], "structure": {"cell": {"a": 5.333, "b": 4.818, "c": 6.188, "beta": 101.63}, "sites": [["Na", "2e", 0.1265, 0.25, 0.3869], ["Mg", "2e", 0.6643, 0.25, 0.9608], ["Ir", "2e", 0.1309, 0.25, 0.8878], ["H", "2e", 0.3551, 0.25, 0.1139], ["H", "2e", 0.8693, 0.25, 0.684], ["H", "4f", 0.2603, 0.0182, 0.7495]], "relaxed_in": "r²SCAN", "before_relaxation": {"source": "a calculated one from the Alexandria database", "space_group": "P2_1/m", "cell": {"a": 5.351, "b": 4.834, "c": 6.207, "beta": 102.25}, "sites": [["Na", "2e", 0.1302, 0.25, 0.3888], ["Mg", "2e", 0.6616, 0.25, 0.9594], ["Ir", "2e", 0.1298, 0.25, 0.8883], ["H", "2e", 0.3568, 0.25, 0.1184], ["H", "2e", 0.8643, 0.25, 0.6827], ["H", "4f", 0.2585, 0.0168, 0.7486]]}}, "values": {"formation_energy_eV_per_atom": -0.437, "energy_above_hull_meV_per_atom": 39, "cohesive_energy_eV_per_atom": 3.19, "band_gap_eV": 1.22, "gap_is_direct": false, "least_direct_gap_eV": 2.1, "density_g_per_cm3": 5.19, "volume_Å3_per_atom": 11.12, "magnetic_order": "none", "formation_energy_with_spin_orbit_eV_per_atom": -0.432, "band_gap_with_spin_orbit_eV": 1.21, "least_direct_gap_with_spin_orbit_eV": 1.96, "dimensions_of_bonding": 3, "is_polar": false, "nearest_neighbours_Å": {"Ir–H": 1.64, "Mg–H": 2.06, "Na–H": 2.27}, "neighbours": {"Na": "8 H at 2.27 to 2.51 Å", "Mg": "8 H at 2.06 to 2.54 Å", "Ir": "4 H (2 at 1.64, 1 at 1.65 and 1 at 1.68 Å) [IrH₄, with angles of 86, 89, 98 and 171°]", "H1": "1 Ir at 1.65 Å, 3 Mg (1 at 2.06 and 2 at 2.45 Å) and 1 Na at 2.27 Å", "H2": "1 Ir at 1.68 Å, 1 Mg at 2.21 Å and 3 Na (2 at 2.45 and 1 at 2.51 Å)", "H3": "1 Ir at 1.64 Å, 2 Mg at 2.18 and 2.54 Å and 2 Na at 2.44 and 2.48 Å"}, "shortest_distances_of_other_pairs_Å": {"Mg–Ir": 2.62, "Mg–Mg": 3.07, "Na–Ir": 3.09, "Na–Na": 3.22, "Na–Mg": 3.23, "Ir–Ir": 3.23}, "lowest_mixture_of_other_formulas": [{"formula": "Mg3Ir2H6", "space_group": "P-3m1", "share_of_atoms": 0.524, "formation_energy_eV_per_atom": -0.484, "structure_is_from": "our own calculations"}, {"formula": "Na3IrH6", "space_group": "Pnma", "share_of_atoms": 0.476, "formation_energy_eV_per_atom": -0.468, "structure_is_from": "the Materials Project"}], "energy_above_that_mixture_meV_per_atom": 39}, "notes_on_the_results": {"notes": ["Through its 8 H, Na shares faces with 2 Na and 1 Ir, edges with 4 Mg and 2 Ir, and corners with 2 Na, 6 Mg and 1 Ir. Through its 8 H, Mg shares faces with 2 Mg and 1 Ir, edges with 4 Na and 2 Ir, and corners with 6 Na, 2 Mg and 1 Ir. Through its 4 H, Ir shares faces with 1 Na and 1 Mg, edges with 2 Na and 2 Mg, and corners with 1 Na and 1 Mg.", "No moments survive from a start with parallel spins.", "The band gap is indirect, from the zone-boundary point k = (0.5, 0, −0.5) to a point near k = (0.5, 0.39, −0.5). The least direct gap lies at a point near k = (0.28, 0, −0.2). Here k is in the reciprocal axes of the conventional cell."]}, "run_times": {"relaxation_and_ground_state": ["The learned potential PET-MAD, first guess at the structure, which DFT may not use (14 atoms): 13 s on 4 vCPUs (AMD EPYC).", "r²SCAN single point, 3 runs (14 atoms): from 4 s (40 k-points) to 20 s (240 k-points) on 4 vCPUs, summing to 43 s.", "r²SCAN relaxation (14 atoms, 60 k-points, 6 steps): 16 s on 4 vCPUs (Intel Xeon).", "r²SCAN single point with band energies (14 atoms, 60 k-points, bands at 128 k-points): 10 s on 16 vCPUs (AMD EPYC).", "r²SCAN single point with band energies, 2 runs (14 atoms, 60 k-points): 4 s (bands at 48 k-points) and 12 s (bands at 25 k-points) on 4 vCPUs.", "r²SCAN+SOC single point with band energies (14 atoms, 40 k-points, bands at 15 k-points): 9 s on 16 vCPUs (Intel Xeon).", "Together these used 11 vCPU-minutes."]}}